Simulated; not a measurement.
{"formula": "ZrCoPdZn", "space_group": "F-43m", "property": "optical response and colour of a metal", "method": {"name": "r²SCAN", "program": "dft", "known_error": "In our tests on 21 metals, its reflectance near 633 nm missed the measured one by 4 percentage points in the median, but by 19 to 28 in copper, TiN and AuAl₂, and in an earlier test by 38 in VN."}, "notes": ["The spectrum is that of independent particles, without local fields or spin–orbit coupling. The free electrons' damping isn't calculated, but taken as 0.1 eV. The transitions between bands are smeared by 0.1 eV, and their lifetimes, which would smooth peaks and dips, are left out.", "A reflectance is a flat surface's at normal incidence, and the colour is that of its mirror reflection in daylight. They and ε are means over polarisations. The film is free-standing and has that mean ε, and the sunlight is AM1.5G. The sphere is far smaller than the wavelength, and a value for a range is a mean over photon energy.", "These are the figures of the magnetic order that is given, and can change much with that order. The plasma energy and colour can be far off if the moments are false. Its magnetic order, with its orbitals, has less symmetry than the structure, and so adds to any difference between polarisations. Domains, or warmth, would average that part out.", "The lowest plasmon is taken as the first energy at which ε₁ rises through zero with an ε₂ under 2, or under 5 if that zero is sharp. The strongest peak of energy loss can lie far higher. Over 8 eV ε₁ often grazes zero, so the plasmon can be many eV wide, and another zero could have counted. Its energy hasn't been tested against measurement.", "The remaining notes are on the crystal's structure and ground state.", "r²SCAN puts the magnetic metals Cr, Fe and Co too low in energy beside many of their compounds, so one that has been made can seem unstable, most of all where that element is among its competing phases.", "r²SCAN can give a metal moments that are too large, or that the real one lacks, and can choose the wrong order."], "structure": {"cell": {"a": 6.252}, "sites": [["Zr", "4a", 0, 0, 0], ["Co", "4c", 0.25, 0.25, 0.25], ["Pd", "4d", 0.75, 0.75, 0.75], ["Zn", "4b", 0.5, 0.5, 0.5]], "relaxed_in": "r²SCAN", "starting_structure": "a calculated one from the Open Quantum Materials Database"}, "values": {"unscreened_plasma_energy_of_free_electrons_eV": 3.69, "lowest_plasmon_eV": 14.23, "interband_onset_eV": null, "reflectance_percent": {"450 nm": 45, "550 nm": 53, "633 nm": 50, "650 nm": 50}, "permittivity_at_633_nm": {"ε1": 3.8, "ε2": 19}, "interband_ε2": {"0.5 eV": 63, "0.75 eV": 36, "1 eV": 27, "1.25 eV": 26, "1.5 eV": 22, "2 eV": 19, "3 eV": 13, "5 eV": 10}, "colour_CIELAB": {"L*": 77, "a*": -2, "b*": 7, "C*": 7}, "sunlight_absorbed_by_an_opaque_piece_percent": 45, "daylight_through_a_10_nm_film_percent": 25, "width_of_hyperbolic_range_eV": null, "absorption_of_a_small_sphere_in_water_um2_per_um3": {"400 to 700 nm": 15, "700 to 1350 nm": 6.0}, "mean_interband_ε2_from_800_to_2500_nm": 31}, "ground_state": {"method": "r²SCAN", "program": "dft", "energy_above_hull_meV_per_atom": 38, "magnetic_order": "antiferromagnetic"}, "notes_on_the_results": {"notes": ["The mean ε₁ first rises through zero at 1.14 eV, but with an ε₂ of 26 that is too damped to count as a plasmon. The lowest zero that is sharp, or has little loss, is the plasmon at 14.23 eV.", "The mean ε₂ of the transitions between bands is already over 1 at 0.3 eV, the lowest energy that is looked at, so no onset is given. A clear window, in which it stays under 1 just above the plasmon, is looked for only where the plasmon lies under 5 eV.", "The absorption of a small sphere of it in water has no strong, clear peak between 0.5 and 5 eV, but rises to 50 μm² per μm³ by 5 eV. The sphere's plasmon needs ε₁ near −3.5 and a small ε₂.", "From 1.33 eV to 1.67 eV, ε₁ is negative for one polarisation and positive for another, and that is the widest of several such stretches. But to count as hyperbolic it has to be larger in size than ε₂ in both, and no such range is 0.05 eV wide. Within that stretch it comes nearest at 1.58 eV, where ε is −1.7 + 20i along a and 1.5 + 20i along c.", "The order of its spins splits polarisations that the structure makes alike, so its contrast between polarisations and any hyperbolic range may owe something to that order, and aren't given as values."]}, "run_times": {"this_property": ["r²SCAN single point with independent-particle optics (8 atoms, 720 k-points, 180-point k-mesh for the optics, 129 bands, k·p interpolation between the k-points, spin-polarised): 3.5 min on 4 vCPUs (Intel Xeon)."]}}